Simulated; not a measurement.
{"step": "Si–H + NH₃ → Si–NH₂ + H₂", "site": "a dangling bond on Si, backed by two Si and one O", "place": "0.5 Å into the Si from interface 4, the lower (001) face of Si under SiO₂", "stack": "HfO₂/SiO₂ on Si(001)", "series": ["a molecule that takes the H off one passivated site (at H114, a dangling bond on Si, backed by two Si and one O) in a stack of HfO₂/SiO₂ on Si(001), by the molecule", "the step X–H + NH₃ → X–NH₂ + H₂ (X is the site's own atom), at the dangling bonds in a stack of HfO₂/SiO₂ on Si(001)", "X–H + NH₃ → X–NH₂ + H₂ (X is the site's own atom), at the dangling bond that H114 leaves in a stack of HfO₂/SiO₂ on Si(001), and in stacks of the same bonding, by the channel's share of Ge"], "model": "The clean cell has 289 atoms and is 10.9 × 10.9 Å in the plane. It repeats 16 Å of Si, 6 Å of amorphous SiO₂, 10 Å of amorphous HfO₂ and 6 Å of amorphous SiO₂, with no vacuum. The cell is a periodic stack of 16 Å of Si(001), at its own r²SCAN lattice in the plane, and 10 Å of amorphous HfO₂, of about 9.5 g/cm³, with 6 Å of amorphous SiO₂ between them on each side. The channel's two faces have 24 Si–O and 4 Si–H bonds, and 2 Si–Si between their own atoms. The film has just enough oxygen to close every shell. The learned potentials NEP89 and PET-MAD melted the film and cooled it over about 160 ps, with restraints that kept the faces' chosen bonds, the layers and a small dipole, and kept it from crystallising. It was chosen from several such quenches for a clean gap and a weak field in the channel, in r²SCAN. r²SCAN made and undid 24 defects in it, to let it settle, and relaxed its atoms and its period. A real interface has many local structures, and this is only one model.", "method": "Plane-wave PAW DFT in our DFT code, with waves that fade out about a cutoff of 510 eV and end at 561, the one k-point (¼, ¼, ¼) and 0.01 eV of Gaussian smearing. A model of springs sketched routes for this step, with its possible partners and the sides from which they meet. PET-MAD and another learned potential followed those, and proposed 7 routes. The meta-GGA r²SCAN took a single point at each one's top, and relaxed the ends of the lowest 5, with all atoms free in a fixed lattice. It ran a climbing-image nudged elastic band of five inner images on 2 of them, and the one with about the lowest top is given, with a preference for the named bonds and for low ends. The screened hybrid HSE06 then relaxed that route's ends and band again. The values in the double range-separated hybrid HISS are single points on HSE06's structures. The values in r²SCAN+rVV10 and the GGA RPBE are single points on r²SCAN's structures. The periodic images of each stage's fitted dipole are removed by this study's own model of layered dielectrics. Every functional's start, top and end were solved with a search for lower electronic states. This is one step at one site of one model, and another mechanism can be lower. The energies have no vibrations, tunnelling or temperature.", "known_errors": "Against 10 measured activation energies of H₂'s reaction with dangling bonds and of the H's loss, with zero-point terms, HSE06 was 0.35 eV off on average (16% of their size). That missed our marks, but beat predicting no change between like cases. The others' mean misses were: HISS 0.36 eV (17%), r²SCAN 0.39 eV (18%). At the Si and Ge of a channel, its barriers counted from H₂ in the gas were on average 0.33 eV too low (21%), and its energies to free an H atom 0.48 eV too high (18%). Some of the measured barriers count from H₂ dissolved in the oxide, which could move that first error by 0.1 eV (6%) either way. Those are all in Si, SiGe, SiC or SiO₂, and no other material's, passivant's or step's energy was checked. In 162 cases drawn at random, a wider search from another seed found a top over 0.1 eV lower in r²SCAN for 11, by up to 1.05 eV (65% of its barrier). In 124 cases, VASP's r²SCAN barrier on the same structures differed by 0.01 eV on average (0.9%).", "notes": ["In HSE06 the molecule starts bonded to Hf266, 1.30 eV under the separated parts, so the barrier from the start includes freeing it from there.", "In r²SCAN another route's end, with the products placed otherwise, lies 0.57 eV under this one's, so the barrier from there is that much higher."], "conventions": "The reaction energy is the end's less the start's. Each is this route's own local minimum, with the reactants or the products side by side, and their lowest form can lie well under it. Atoms keep their numbers in the clean stack, but for added ones and the site's own H, which follow those, and z runs across the layers. Each near atom is given in one periodic image, so a bond may cross the cell's edge. An IAO charge is an atom's charge in our DFT code's intrinsic atomic orbitals.", "bonds_in_HSE06": {"broken": ["Si4–H290", "Hf266–N291", "N291–H294"], "formed": ["Si4–N291", "H290–H294"]}, "barrier_eV": {"HSE06": 2.67, "HISS": 2.88, "r²SCAN": 2.7, "r²SCAN+rVV10": 2.72, "RPBE": 2.5}, "reverse_barrier_eV": {"HSE06": 1.02, "HISS": 1.17, "r²SCAN": 1.07, "r²SCAN+rVV10": 1.07, "RPBE": 0.92}, "reaction_energy_eV": {"HSE06": 1.65, "HISS": 1.71, "r²SCAN": 1.63, "r²SCAN+rVV10": 1.65, "RPBE": 1.58}, "eV over the neutral passivated site alone and NH₃ in the gas": {"start": {"HSE06": -1.3, "HISS": -1.44, "r²SCAN": -1.52, "r²SCAN+rVV10": -1.79, "RPBE": -0.77}, "top": {"HSE06": 1.36, "HISS": 1.44, "r²SCAN": 1.18, "r²SCAN+rVV10": 0.93, "RPBE": 1.74}, "end": {"HSE06": 0.35, "HISS": 0.27, "r²SCAN": 0.11, "r²SCAN+rVV10": -0.14, "RPBE": 0.82}}, "agreement_of_the_functionals": {"spread_of_the_barrier": "0.38 eV, or 14% of HSE06's barrier", "all_give_the_reaction_energy_one_sign": true}, "paths": {"HSE06": {"distance_along_it_angstrom": [0.0, 3.03, 5.91, 9.07, 11.76, 13.72, 15.32], "uncorrected_energy_eV": [0.0, 0.31, 1.53, 1.51, 2.67, 1.76, 1.65], "lengths_angstrom": {"Si4–H290": [1.49, 1.49, 1.5, 1.54, 2.01, 2.8, 2.77], "Si4–N291": [4.06, 3.68, 2.06, 1.96, 1.83, 1.72, 1.71], "Hf266–N291": [2.33, 2.38, 4.0, 4.04, 4.62, 4.33, 4.54], "H290–H294": [3.28, 2.74, 2.32, 2.52, 1.11, 0.74, 0.74], "N291–H294": [1.02, 1.02, 1.01, 1.02, 1.24, 2.25, 2.89]}}, "r²SCAN": {"distance_along_it_angstrom": [0.0, 2.16, 4.92, 7.44, 9.69, 11.01, 13.72], "uncorrected_energy_eV": [0.0, 0.16, 1.59, 1.62, 2.7, 1.74, 1.62], "lengths_angstrom": {"Si4–H290": [1.49, 1.49, 1.48, 1.53, 1.92, 2.53, 2.84], "Si4–N291": [4.07, 3.79, 2.74, 1.99, 1.84, 1.73, 1.71], "Hf266–N291": [2.33, 2.34, 3.69, 4.06, 4.53, 4.28, 4.53], "H290–H294": [3.35, 2.88, 2.67, 2.38, 1.09, 0.75, 0.74], "N291–H294": [1.02, 1.02, 1.01, 1.02, 1.25, 2.27, 2.89]}}}, "hydrogen's_vibrations_in_r²SCAN": {"moving_atoms_with_all_others_held": ["H290", "H294"], "harmonic_modes_per_cm": {"start": [648, 767, 969, 1235, 2128, 3378], "top": ["1347i", 594, 765, 1388, 1491, 1742], "end": [170, 218, 347, 591, 633, 4407]}, "zero_point_energy_to_add_eV": {"barrier": {"H": -0.195, "D": -0.138}, "reverse_barrier": {"H": -0.024, "D": -0.017}, "reaction_energy": {"H": -0.171, "D": -0.121}}}, "rates": {"about": "Estimates as (kT/h) exp(−barrier/kT), with any zero-point term above, and with no entropy or tunnelling. They are for atoms that already lie as at that end, so the supply of a reactant isn't in them. A barrier under 0.15 eV has none, nor has a path with no top between its ends, or an end that is held or that lies over a dip. The isotope ratio is from the harmonic partition functions of the modes above. An error of 0.1 eV is a factor of 18 at 125 °C, and of 6 at 400 °C.", "forward at 125 °C": {"log10_per_second": {"HSE06": -18.4, "HISS": -21.1, "r²SCAN": -18.8, "r²SCAN+rVV10": -19.0, "RPBE": -16.3}, "spread_in_decades": 4.8, "rate_over_that_with_D_for_every_moving_H": 5.4}, "forward at 400 °C": {"log10_per_second": {"HSE06": -5.4, "HISS": -7.0, "r²SCAN": -5.6, "r²SCAN+rVV10": -5.8, "RPBE": -4.1}, "spread_in_decades": 2.9, "rate_over_that_with_D_for_every_moving_H": 2.8}, "reverse at 125 °C": {"log10_per_second": {"HSE06": 0.3, "HISS": -1.6, "r²SCAN": -0.3, "r²SCAN+rVV10": -0.3, "RPBE": 1.6}, "spread_in_decades": 3.2, "rate_over_that_with_D_for_every_moving_H": 2.4}, "reverse at 400 °C": {"log10_per_second": {"HSE06": 5.7, "HISS": 4.6, "r²SCAN": 5.3, "r²SCAN+rVV10": 5.3, "RPBE": 6.4}, "spread_in_decades": 1.8, "rate_over_that_with_D_for_every_moving_H": 2.2}}, "electrons_in_HSE06": {"gap of Si, eV": 1.13, "start": {"iao_charges": {"H290": -0.14, "N291": -0.78, "H292": 0.34, "H293": 0.34, "H294": 0.33, "Si4": 0.69}}, "top": {"iao_charges": {"H290": -0.33, "N291": -0.81, "H292": 0.33, "H293": 0.33, "H294": 0.25, "Si4": 0.89}}, "end": {"iao_charges": {"H290": 0.04, "N291": -0.93, "H292": 0.32, "H293": 0.31, "H294": -0.04, "Si4": 1.0}}}, "ends_in_HSE06": {"start": [{"atom": "H290", "bonds_angstrom": {"Si4": 1.491}}, {"atom": "N291", "bonds_angstrom": {"H292": 1.015, "H293": 1.015, "H294": 1.016, "Hf266": 2.329}, "bond_angles_degrees": [105.5, 106.3, 107.1, 107.5, 114.6, 115.3]}, {"atom": "H292", "bonds_angstrom": {"N291": 1.015}}, {"atom": "H293", "bonds_angstrom": {"N291": 1.015}}, {"atom": "H294", "bonds_angstrom": {"N291": 1.016}}, {"atom": "Si4", "bonds_angstrom": {"H290": 1.491, "O110": 1.637, "Si10": 2.332, "Si15": 2.34}, "bond_angles_degrees": [105.1, 105.2, 107.8, 110.5, 112.2, 115.3]}], "end": [{"atom": "H290", "bonds_angstrom": {"H294": 0.743}}, {"atom": "N291", "bonds_angstrom": {"H293": 1.007, "H292": 1.007, "Si4": 1.708}, "bond_angles_degrees": [111.2, 121.0, 121.2]}, {"atom": "H292", "bonds_angstrom": {"N291": 1.007}}, {"atom": "H293", "bonds_angstrom": {"N291": 1.007}}, {"atom": "H294", "bonds_angstrom": {"H290": 0.743}}, {"atom": "Si4", "bonds_angstrom": {"O110": 1.626, "N291": 1.708, "Si15": 2.337, "Si10": 2.374}, "bond_angles_degrees": [98.4, 106.6, 106.8, 107.6, 112.6, 123.5]}]}, "near_atoms_in_HSE06_angstrom": {"start": {"H294": [-1.27, 0.29, -3.57], "H290": [-0.74, -0.61, -0.46], "N291": [-1.22, -0.68, -3.29], "H293": [-1.62, -0.75, -2.36], "H292": [-0.23, -0.89, -3.21], "Si4": [-1.41, -1.2, 0.74], "O115": [1.57, 1.49, -0.62], "Si5": [2.01, 2.11, 0.84], "Si15": [0.13, -2.39, 2.03], "O152": [-0.37, 2.25, -2.18], "Si185": [1.25, 1.95, -2.12], "Si10": [-2.69, 0.36, 1.9], "O110": [-2.48, -2.33, 0.21], "Si13": [0.17, 3.09, 1.93], "O199": [1.7, 0.77, -3.13], "O108": [2.81, -2.46, 0.49], "Si18": [-1.23, 1.69, 3.25], "O109": [-2.64, 3.03, 0.43], "Si7": [1.7, -3.6, 0.77], "Si228": [-1.46, 3.48, -2.3], "O117": [1.27, -4.19, -0.7], "Si2": [-1.46, 4.16, 0.56], "Si1": [-3.91, 2.04, 0.69], "O177": [2.66, -2.72, -2.43], "O112": [-1.13, 4.46, -1.04], "O155": [-3.22, -2.59, -2.83], "Si3": [-3.5, -3.53, 0.63], "Si211": [1.89, 0.95, -4.76], "O223": [0.61, -4.35, -3.16], "O134": [0.96, -0.25, -5.36], "O192": [0.06, -2.64, -5.0], "O267": [-2.36, 1.83, -4.79], "Hf266": [-2.44, -2.15, -4.63], "O187": [-3.49, -0.32, -5.04], "Si166": [1.22, -1.78, -5.81], "Si224": [-3.89, 1.2, -4.71], "Si181": [-1.75, 3.3, -5.18]}, "top, those over 0.1 Å from the start": {"H294": [0.0, 0.0, 0.0], "H290": [0.05, 0.22, 1.09], "N291": [-0.63, -0.66, -0.83], "H293": [-1.2, -0.09, -1.45], "H292": [-0.13, -1.36, -1.36], "O155": [-3.14, -2.53, -2.88], "O192": [-0.06, -2.58, -4.93], "Hf266": [-2.52, -2.22, -4.76], "O187": [-3.36, -0.33, -5.0]}, "end, those over 0.1 Å from the start": {"H294": [-1.1, 1.64, 0.3], "H290": [-0.76, 1.27, -0.24], "N291": [-0.55, -0.97, -0.82], "H293": [-1.03, -0.54, -1.6], "H292": [0.43, -0.75, -0.83], "Si4": [-1.38, -1.29, 0.64], "O110": [-2.58, -2.32, 0.28], "O109": [-2.75, 3.16, 0.46], "O192": [-0.04, -2.59, -4.92], "Hf266": [-2.5, -2.23, -4.72], "O187": [-3.34, -0.33, -4.98]}}, "other_routes_in_r²SCAN": ["Its top lies 0.04 eV over the given one's."], "run_times": ["r²SCAN relaxation in our DFT code (289 atoms): 156 s on 16 vCPUs (AMD EPYC).", "r²SCAN single point with a search for lower states in our DFT code, 4 runs (289 to 293 atoms): 184 to 369 s each on 32 vCPUs (AMD EPYC, Intel Xeon).", "sketches of the reaction's routes from a model of springs: 3 s on 2 vCPUs (AMD EPYC).", "searches for saddles and their ends with a learned potential, and not DFT (293 atoms): 100 s on one shared H100.", "r²SCAN single point in our DFT code, 7 runs (293 atoms): 65 to 93 s each on 16 vCPUs (AMD EPYC).", "r²SCAN relaxation of a reaction's end in our DFT code, 12 runs (293 atoms): 152 to 375 s each on 16 vCPUs (AMD EPYC).", "search of the reaction's routes with the learned potential PET-MAD (293 atoms): 943 s on 16 vCPUs (AMD EPYC).", "r²SCAN elastic band in our DFT code, 2 runs (293 atoms): 1,081 to 1,344 s each on 32 vCPUs (AMD EPYC).", "HSE06 relaxation in our DFT code (289 atoms): 481 s on 32 vCPUs (AMD EPYC).", "HSE06 single point with a search for lower states in our DFT code, 3 runs (289 to 293 atoms): 74 to 78 s each on one H100.", "HSE06 relaxation of a reaction's end in our DFT code (293 atoms): 28 s on one H100.", "HSE06 relaxation of a reaction's end in our DFT code (293 atoms): 30 s on one H200.", "HSE06 elastic band in our DFT code (293 atoms): 276 s on one H200.", "HSE06 single point with a search for lower states in our DFT code (293 atoms): 73 s on one H200.", "HISS single point with a search for lower states in our DFT code (293 atoms): 104 s on one H100.", "HISS single point with a search for lower states in our DFT code, 3 runs (289 to 293 atoms): 90 to 109 s each on one H200.", "RPBE single point with a search for lower states in our DFT code, 4 runs (289 to 293 atoms): 89 to 114 s each on 32 vCPUs (AMD EPYC).", "r²SCAN+rVV10 single point with a search for lower states in our DFT code, 4 runs (289 to 293 atoms): 104 to 136 s each on 32 vCPUs (AMD EPYC).", "r²SCAN displacements of hydrogen in our DFT code, 3 runs (293 atoms): 467 to 536 s each on 16 vCPUs (AMD EPYC)."]}